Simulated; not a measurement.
{"formula": "Nb6MnAs2", "space_group": "P-62m", "property": "magnetic moments under pressure", "method": {"name": "r²SCAN, from cells of slightly less and more volume with the shape and atoms relaxed, at 0 K", "program": "dft", "known_error": "In our tests of r²SCAN on three strongly magnetic metals, the net moment's fall with pressure was within 12% of the measured one in two of them, but three times too small in YFe₂, and in 29 crystals whose d ln m/d ln V was 1 or more, another meta-GGA found no magnetic order in half, and typically differed by a factor of two in the rest."}, "notes": ["The remaining notes are on the crystal's structure and ground state.", "r²SCAN can give a metal moments that are too large, or that the real one lacks, and can choose the wrong order."], "values": {"log_moment_slope_with_log_volume": 12.3, "hydrostatic_bulk_modulus_GPa": 180}, "structure": {"cell": {"a": 7.12, "c": 3.412}, "sites": [["Nb", "3f", 0.4139, 0, 0], ["Nb", "3g", 0.7474, 0, 0.5], ["Mn", "1a", 0, 0, 0], ["As", "2d", "1/3", "2/3", 0.5]], "relaxed_in": "r²SCAN", "starting_structure": "a calculated one from the Alexandria database"}, "ground_state": {"method": "r²SCAN", "program": "dft", "energy_above_hull_meV_per_atom": 67, "magnetic_order": "antiferromagnetic"}, "notes_on_the_results": {"notes": ["With 2% less and more volume (steps of 0.02 in ln V), and the shape and atoms relaxed, in the same magnetic order, the pressure changes by +3.78 and −3.41 GPa, which is a bulk modulus of 180 GPa. Each 1% of volume changes a by 0.28% and c by 0.44%.", "The integral of the spin density's size, which is 0.25 μB per atom, changes by −24.96% when squeezed and by +24.10% when stretched, so d ln m/d ln V is 12.26."]}, "run_times": {"this_property": ["r²SCAN relaxation in a fixed cell, 7 runs (36 atoms, 144 k-points, spin-polarised): from 4.9 min (3 steps) to 13 min (4 steps) on 16 vCPUs (Intel Xeon), summing to 48 min."]}}